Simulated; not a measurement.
{"material": "Im-3m Cr(100) on Cm B₄C(010)", "family": "metals on semiconductors and insulators", "design": {"substrate": "B4C", "film": "Cr", "fit": 1}, "method": "One abrupt interface between two stoichiometric slabs in vacuum, at 0 K, with the film strained to the substrate. Indices are on the axes of each space group's standard setting. Each crystal was relaxed beforehand in r²SCAN+rVV10 in VASP. The learned potential PET-MAD ranked its faces and endings, and with D3 chose the arrangement, and but for magnetic metals and some other magnets set the film's thinning and inner displacements and each slab's far face, which DFT holds as they are. r²SCAN+rVV10 in our DFT code (PAW, 480 eV, dipole correction) relaxed up to 6 Å on each side of the interface, and the same atoms of each slab alone, for up to three pairs of endings. The values are those of the pair whose joined cell has the lowest energy in that DFT, once their unlike far faces are allowed for. The joined cells have the same atoms, and what one far face costs more than another is taken from single points of the same method, on slabs as wide as one repeat of the ending, which have those far faces, as the potential relaxed them, under the same top. Band edges are those of the unstrained bulk crystals in HSE06, plus any spin–orbit shift, lined up by the atoms' potentials in each slab's middle, and followed to the interface along any field there.", "check_against_measurements": {"summary": "The barriers were compared with published measurements on 249 pairs, whatever face was measured and with a pair's two barriers related by its measured gap, and were 0.45 eV off for electrons and 0.53 for holes (root mean square), with the largest misses on wide gaps. Their differences between two substrates under one metal beat predicting none, though for electrons only narrowly without the gaps of over 5 eV, but those between two metals on one substrate didn't: they were 0.44 eV off against 0.38, though 70% of those measured at 0.2 eV or more had the right sign. The works were compared with those of 62 pairs, mostly from liquid drops on ceramics or glass and then raised by 28% (the median by which the solid metals' calculated surface energies exceed their liquids' measured surface tensions), and were 0.76 J/m² too high on average, most of all on nitrides, SiC and diamond, and their differences were worse than predicting none (1.04 against 0.54 J/m²). The dipole is unchecked. Where two metals' barriers were calculated to differ by 0.65 eV or more, the measured difference was typically a third of that, so a ranking of metals is the calculation's, and may not hold in real contacts. The 25 electron barriers that were calculated at 0.6 eV or less, with 1.5 eV or more for holes, were 0.5 eV too low on average. About a fifth of the library was added after this comparison: most of its magnets, ordered alloys and semimetals, every crystal of over 24 atoms, and those with Pr, Nd or a noble gas. Eleven electron barriers with those metals, seven of them Cr's, were then 0.77 eV off, or 0.43 without Cr on BN, which was 2.2 eV too low. Three more were stopped unfinished.", "properties": {"electron barrier": {"bar": "missed, with an error in a change of substrate of 0.63 eV, against a bar of 0.40 and 1.31 for predicting no change", "least_change_taken_as_resolved": "0.65 eV"}, "hole barrier": {"bar": "missed, with an error in a change of substrate of 0.80 eV, against a bar of 0.40 and 1.71 for predicting no change", "least_change_taken_as_resolved": "0.8 eV"}}, "failed": {"a barrier's change between two metals on one substrate": "an error of 0.44 eV, against a bar of 0.40 and 0.38 for predicting no change", "work of separation": "an error in a change of 1.04 J/m², against a bar of 0.45 and 0.54 for predicting no change"}}, "known_limit": "Against measurements of liquid metals on crystals with a gap, this method's works of separation did worse than predicting no change. They are those of ideal, clean faces, and can be many times the measured ones, above all on diamond, SiC and nitrides.", "warnings": ["r²SCAN makes chromium's moments several times too large, and its real order is a spin-density wave, so these values needn't be real chromium's.", "B₄C is a small ordered cell, which stands for a crystal whose mixed atoms are usually disordered. Its gap and band edges may differ from a random one's by a few tenths of an eV.", "Real boron carbide's gap is much narrower than any ordered cell's.", "Chromium's calculated lattice constant is 2.3% over the measured one, so the strains aren't real chromium's.", "Nothing tests how far the two crystals would react in time, or whether this interface could be grown. Other faces, endings or oxygen contents can give very different values."], "caution": "Some of these results are doubtful; see the notes after them.", "substrate": {"formula": "B4C", "space_group": "Cm", "lattice_lengths_A": [8.747, 5.592, 5.041], "face": "(010)", "cells_in_the_ending": 1, "outer_planes_before_relaxing": "B, B₂ at 0.5 Å, B at 1.0 Å, B₄C₃ at 1.9 Å (the cut goes through a plane of B₂, and leaves it partly filled, with B)", "on_the_relaxed_bare_face": "each element's outermost atom lies at a depth of 0.0 Å for B and 1.5 Å for C", "hse06_gap_eV": 3.78, "r2scan_rvv10_gap_without_spin_orbit_coupling_eV": 3.19, "spin_orbit_coupling_included": false, "bare_ionisation_energy_eV": 6.12, "bare_electron_affinity_eV": 2.33}, "film": {"formula": "Cr", "space_group": "Im-3m", "lattice_lengths_A": [2.951, 2.951, 2.951], "face": "(100)", "cells_in_the_ending": 1, "outer_planes_before_relaxing": "Cr, Cr at 1.5 Å, Cr at 3.0 Å", "space_group_note": "The group is that without the spins. The cell was relaxed in a magnetic order of lower symmetry.", "note": "The lattice lengths are the unstrained crystal's, and the bare levels the strained film's.", "bare_work_function_eV": 3.82}, "fit": "13 cells of Cr(100) on 3 of B₄C(010), with [013] along [102], in 115.9 Å² and 374 atoms; the film is strained by +4.3% and −1.8% in the plane and −1.4% along its normal", "values": {"electron_barrier_eV": 2.12, "hole_barrier_eV": 1.66, "work_of_separation_J_per_m2": 3.15, "shortest_distance_across_A": 1.93, "interface_dipole_eV": -0.64}, "standard_errors": {}, "definitions": {"electron_barrier_eV": "The substrate's conduction edge less the Fermi level.", "hole_barrier_eV": "The Fermi level less the substrate's valence edge.", "work_of_separation_J_per_m2": "The energy to part the interface into two relaxed slabs, with the film still strained.", "shortest_distance_across_A": "The shortest distance between an atom of the substrate and one of the film.", "interface_dipole_eV": "How far joining raises the film's levels against the substrate's, from where a common vacuum level puts them."}, "search": ["the learned potential PET-MAD, with D3's dispersion, relaxed 32 placings of 2 pairs of endings, and has a work of separation of 5.07 J/m² for this one", "B₄C ends, before relaxing and in one cell of its face, in B, B₂ at 0.5 Å, B at 1.0 Å, B₄C₃ at 1.9 Å (the cut goes through a plane of B₂, and leaves it partly filled, with B)", "Cr ends, before relaxing and in one cell of its face, in Cr, Cr at 1.5 Å, Cr at 3.0 Å", "the potential has no spin, and was given V in place of Cr", "in the search, magnetic Cr kept its bulk's structure throughout"], "other_endings": null, "bonding": "shortest distance across 1.93 Å (Cr–B, the film's atom first); contacts within 1.17 times their covalent radii and 0.7 Å of both atoms' shortest: Cr–B 58.6 per nm² at 1.93–2.60 Å, Cr–C 8.6 per nm² at 2.16–2.50 Å", "magnetism": ["bulk Cr is antiferromagnetic, with 2.7 µB on Cr, which came lowest from 3 collinear starts in VASP's r²SCAN before it was relaxed, by 293 meV for each magnetic atom; longer and non-collinear orders weren't tried, and the real crystal's may differ", "in our DFT code's spheres, which differ from VASP's, its magnetic atoms nearest the interface have 1.3 to 2.4 µB on Cr, against 3.3 µB on Cr at the bare face; inside the slab they have 2.5 to 2.6 µB on Cr", "Cr's cells are counted as magnetic ones, and its slab's moments needn't cancel", "with spins started as in the bulk, the joined cell has −18.1 µB, and its parts 0.0"], "moments_of_the_structures_atoms_bohr_magnetons": [-0.0, 0.0, 0.0, -0.0, -0.0, 0.0, 0.0, 0.0, -0.0, 0.0, -0.0, -0.0, -0.0, -0.0, -0.0, -0.0, -0.0, -0.0, -0.0, 0.0, -0.0, -0.0, -0.0, -0.0, 0.0, -0.0, 0.0, -0.0, -0.0, -0.0, -0.0, -0.0, 0.0, 0.0, -0.0, -0.0, -0.0, 0.0, -0.0, -0.0, 0.0, -0.0, -0.0, -0.0, -0.0, -0.0, 0.0, -0.0, -0.0, -0.0, -0.0, -0.0, 0.0, -0.0, -0.0, 0.0, 0.0, -0.0, -0.0, -0.0, -0.0, -0.0, -0.0, -0.0, -0.0, 0.0, 0.0, -0.0, -0.0, -0.0, -0.0, 0.0, -0.0, -0.01, -0.01, -0.01, 0.01, 0.01, -0.01, -0.03, -0.02, -0.01, -0.03, -0.0, -0.0, 0.01, -0.06, -0.06, -0.06, -0.08, 0.0, 0.0, 0.0, 0.0, -0.0, -0.0, -0.0, 0.0, -0.0, -0.0, -0.0, -0.0, -0.0, 0.0, -0.0, 0.0, -0.0, -0.0, -0.0, 0.0, -0.0, -0.0, -0.0, -0.0, -0.0, 0.0, -0.0, -0.0, -0.0, 0.0, -0.0, 0.0, 0.0, -0.0, -0.0, -0.0, -0.0, 0.0, -0.0, 0.0, -0.0, -0.0, -0.0, 0.0, -0.0, 0.0, 0.0, -0.0, -0.0, -0.0, -0.0, -0.0, -0.0, 0.0, 0.0, 0.0, -0.0, 0.0, 0.0, 0.0, -0.0, 0.0, -0.0, 0.0, -0.0, -0.0, 0.0, 0.0, 0.0, 0.0, -0.0, 0.0, -0.0, 0.0, -0.0, 0.0, -0.0, -0.0, -0.01, -0.04, -0.04, -0.01, -0.02, 0.02, 0.02, -0.02, -0.04, -0.1, -0.03, -0.03, -0.0, -0.0, -0.0, 0.0, -0.0, -0.0, -0.0, 0.0, -0.0, -0.0, -0.0, -0.0, -0.0, -0.0, -0.0, 0.0, -0.0, -0.0, -0.0, -0.0, -0.0, -0.0, -0.0, 0.0, -0.0, -0.0, 0.0, -0.0, -0.0, -0.0, -0.0, 0.0, -0.0, 0.0, -0.0, -0.0, 0.0, -0.0, -0.0, -0.0, -0.0, -0.0, -0.0, -0.0, -0.0, -0.0, -0.0, -0.0, -0.0, -0.0, -0.0, -0.0, -0.0, -0.0, 0.0, -0.0, -0.0, -0.0, -0.0, -0.0, -0.0, -0.0, -0.0, -0.0, -0.0, -0.0, -0.0, 0.0, -0.0, -0.0, -0.0, -0.0, -0.0, -0.0, -0.0, 0.0, -0.0, 0.0, -0.0, -0.05, -0.06, -0.03, -0.03, 0.02, -0.03, -0.03, -0.0, -0.07, -0.04, -0.04, -3.33, 2.69, -2.52, 2.57, -2.55, 2.47, -2.67, 2.35, -3.32, 2.69, -2.5, 2.56, -2.53, 2.45, -2.16, 2.39, -3.32, 2.69, -2.5, 2.54, -2.54, 2.35, -2.5, 1.89, -3.32, 2.69, -2.52, 2.54, -2.56, 2.36, -2.56, 1.85, -3.32, 2.69, -2.5, 2.57, -2.58, 2.48, -2.25, 1.48, -3.32, 2.69, -2.5, 2.58, -2.58, 2.52, -2.45, 1.3, -3.32, 2.69, -2.52, 2.59, -2.6, 2.55, -2.46, 2.24, -3.32, 2.69, -2.51, 2.6, -2.61, 2.53, -2.64, 1.64, -3.32, 2.69, -2.5, 2.59, -2.58, 2.56, -2.5, 2.15, -3.32, 2.69, -2.5, 2.58, -2.59, 2.56, -2.41, 2.17, -3.32, 2.69, -2.51, 2.54, -2.56, 2.37, -1.75, 1.65, -3.32, 2.69, -2.5, 2.55, -2.56, 2.39, -2.22, 2.16, -3.32, 2.69, -2.5, 2.58, -2.57, 2.51, -2.33, 2.14], "structure": {"cell_A": [[5.872, 7.666, 0.0], [-9.252, 7.666, 0.0], [0.0, 0.0, 40.96]], "symbols": "B B B B B B B B C C C B B B B B B B B B B B B C C C B B B B B B B B B B B B C C C B B B B B B B B B B B B C C C B B B B B B B B B B B B C C C B B B B B B B B B B B B C C C B B B B B B B B B B B B C C C B B B B B B B B B B B B C C C B B B B B B B B B B B B C C C B B B B B B B B B B B B C C C B B B B B B B B B B B B C C C B B B B B B B B B B B B C C C B B B B B B B B B B B B C C C B B B B B B B B B B B B C C C B B B B B B B B B B B B C C C B B B B B B B B B B B B C C C B B B B B B B B B B B B C C C B B B B B B B B B B B B C C C B B B B Cr Cr Cr Cr Cr Cr Cr Cr Cr Cr Cr Cr Cr Cr Cr Cr Cr Cr Cr Cr Cr Cr Cr Cr Cr Cr Cr Cr Cr Cr Cr Cr Cr Cr Cr Cr Cr Cr Cr Cr Cr Cr Cr Cr Cr Cr Cr Cr Cr Cr Cr Cr Cr Cr Cr Cr Cr Cr Cr Cr Cr Cr Cr Cr Cr Cr Cr Cr Cr Cr Cr Cr Cr Cr Cr Cr Cr Cr Cr Cr Cr Cr Cr Cr Cr Cr Cr Cr Cr Cr Cr Cr Cr Cr Cr Cr Cr Cr Cr Cr Cr Cr Cr Cr", "substrate_atoms": 270, "positions_from_the_learned_potential_A": [[-2.28, 7.82, 6.63], [-2.57, 9.33, 6.88], [1.3, 8.18, 7.26], [-7.14, 6.34, 7.38], [-1.31, 11.56, 8.18], [-4.65, 5.21, 8.29], [-5.61, 6.66, 8.17], [-1.16, 8.88, 7.73], [-2.16, 12.96, 8.18], [0.1, 8.13, 8.12], [-1.98, 10.16, 8.03], [-7.12, 6.54, 9.13], [0.22, 11.69, 9.06], [0.84, 8.68, 9.48], [-2.65, 9.62, 9.47], [-5.65, 5.74, 9.64], [-1.25, 12.52, 9.64], [-2.68, 7.87, 10.01], [0.85, 10.4, 10.0], [-4.22, 7.68, 10.92], [-1.67, 9.09, 10.9], [-2.64, 10.59, 10.92], [-3.05, 12.98, 10.96], [-0.03, 9.16, 10.9], [-1.98, 12.03, 10.96], [-4.93, 6.28, 10.95], [0.86, 10.4, 11.82], [-2.68, 7.86, 11.83], [-1.24, 12.52, 12.28], [-5.61, 5.76, 12.3], [-2.67, 9.59, 12.34], [0.87, 8.68, 12.36], [0.26, 11.69, 12.81], [-7.12, 6.57, 12.82], [-1.28, 11.5, 13.72], [-4.61, 5.25, 13.72], [-5.58, 6.77, 13.72], [-0.95, 9.15, 13.72], [-2.13, 13.01, 13.72], [0.14, 8.22, 13.72], [-2.02, 10.1, 13.72], [-7.12, 6.57, 14.62], [0.26, 11.69, 14.63], [0.87, 8.68, 15.08], [-2.67, 9.59, 15.09], [-5.61, 5.76, 15.14], [-1.24, 12.52, 15.15], [-2.68, 7.86, 15.6], [0.86, 10.4, 15.61], [-4.21, 7.66, 16.51], [-1.68, 9.08, 16.51], [-2.64, 10.6, 16.51], [-3.06, 12.99, 16.51], [-0.03, 9.17, 16.51], [-1.97, 12.06, 16.51], [-4.95, 6.27, 16.51], [0.86, 10.4, 17.41], [-2.68, 7.86, 17.42], [-1.24, 12.52, 17.87], [-5.61, 5.76, 17.89], [-2.67, 9.59, 17.94], [0.87, 8.68, 17.95], [0.26, 11.69, 18.4], [-7.12, 6.57, 18.41], [-1.29, 11.49, 19.29], [-4.59, 5.26, 19.31], [-5.57, 6.76, 19.33], [-0.87, 9.16, 19.31], [-2.15, 12.97, 19.35], [0.18, 8.2, 19.33], [-1.98, 10.06, 19.33], [-7.13, 6.54, 20.26], [0.29, 11.71, 20.14], [0.86, 8.7, 20.71], [-2.68, 9.51, 20.69], [-5.55, 5.75, 20.74], [-1.19, 12.5, 20.73], [-2.73, 7.79, 21.31], [0.84, 10.44, 21.07], [-4.33, 7.67, 22.25], [-1.76, 9.01, 22.15], [-2.67, 10.56, 22.1], [-2.97, 12.17, 23.35], [-0.14, 9.21, 22.07], [-1.49, 11.62, 22.08], [-5.04, 6.26, 22.19], [-0.13, 10.76, 22.5], [-1.69, 13.07, 22.59], [-6.29, 6.21, 23.33], [1.16, 11.48, 23.44], [-7.32, 7.82, 6.63], [-7.61, 9.33, 6.88], [-3.74, 8.18, 7.26], [2.95, 6.34, 7.38], [2.9, 3.9, 8.18], [-3.82, 12.88, 8.29], [4.48, 6.66, 8.17], [-6.21, 8.88, 7.73], [2.05, 5.29, 8.18], [-4.94, 8.13, 8.12], [-7.02, 10.16, 8.03], [2.96, 6.54, 9.13], [-4.82, 11.69, 9.06], [-4.2, 8.68, 9.48], [-7.69, 9.62, 9.47], [-4.82, 13.41, 9.64], [2.96, 4.85, 9.64], [-7.72, 7.87, 10.01], [-4.2, 10.4, 10.0], [-0.01, 0.01, 10.92], [-6.71, 9.09, 10.9], [1.57, 2.93, 10.92], [1.16, 5.31, 10.96], [-5.07, 9.16, 10.9], [2.23, 4.37, 10.96], [-4.1, 13.95, 10.95], [-4.18, 10.4, 11.82], [-7.72, 7.86, 11.83], [2.97, 4.85, 12.28], [-4.78, 13.42, 12.3], [-7.72, 9.59, 12.34], [-4.17, 8.68, 12.36], [-4.79, 11.69, 12.81], [2.97, 6.57, 12.82], [-6.32, 11.5, 13.72], [-3.78, 12.92, 13.72], [4.5, 6.77, 13.72], [-5.99, 9.15, 13.72], [2.08, 5.34, 13.72], [-4.9, 8.22, 13.72], [-7.06, 10.1, 13.72], [2.97, 6.57, 14.62], [-4.79, 11.69, 14.63], [-4.17, 8.68, 15.08], [-7.72, 9.59, 15.09], [-4.78, 13.42, 15.14], [2.97, 4.85, 15.15], [-7.72, 7.86, 15.6], [-4.18, 10.4, 15.61], [-3.38, 15.33, 16.51], [-6.72, 9.08, 16.51], [1.57, 2.94, 16.51], [1.15, 5.32, 16.51], [-5.07, 9.17, 16.51], [2.24, 4.39, 16.51], [-4.12, 13.93, 16.51], [-4.18, 10.4, 17.41], [-7.72, 7.86, 17.42], [2.97, 4.85, 17.87], [-4.78, 13.42, 17.89], [-7.72, 9.59, 17.94], [-4.17, 8.68, 17.95], [-4.79, 11.69, 18.4], [2.97, 6.57, 18.41], [2.92, 3.83, 19.3], [-3.79, 12.91, 19.35], [4.49, 6.75, 19.31], [-5.94, 9.15, 19.28], [2.07, 5.33, 19.29], [-4.88, 8.2, 19.33], [-7.03, 10.07, 19.27], [2.95, 6.59, 20.27], [-4.82, 11.7, 20.19], [-4.22, 8.67, 20.73], [-7.72, 9.5, 20.6], [-4.81, 13.4, 20.76], [2.92, 4.86, 20.72], [-7.79, 7.78, 21.27], [-4.14, 10.41, 21.1], [5.75, 7.66, 22.15], [-6.77, 9.1, 22.02], [1.53, 2.92, 21.9], [0.89, 5.33, 22.34], [-5.2, 9.05, 22.1], [2.02, 4.42, 21.93], [4.85, 6.34, 22.12], [-4.17, 11.24, 22.59], [2.08, 5.1, 23.49], [4.56, 6.86, 23.47], [-5.37, 10.31, 23.33], [2.77, 7.82, 6.63], [2.48, 9.33, 6.88], [-8.78, 8.18, 7.26], [-2.09, 6.34, 7.38], [-2.14, 3.9, 8.18], [0.39, 5.21, 8.29], [-0.57, 6.66, 8.17], [3.88, 8.88, 7.73], [-2.99, 5.29, 8.18], [5.15, 8.13, 8.12], [-2.81, 2.49, 8.03], [-2.08, 6.54, 9.13], [-0.61, 4.03, 9.06], [0.01, 1.01, 9.48], [2.39, 9.62, 9.47], [-0.61, 5.74, 9.64], [-2.08, 4.85, 9.64], [2.36, 7.87, 10.01], [0.02, 2.73, 10.0], [0.82, 7.68, 10.92], [3.37, 9.09, 10.9], [-3.47, 2.93, 10.92], [-3.88, 5.31, 10.96], [-0.86, 1.49, 10.9], [-2.81, 4.37, 10.96], [0.11, 6.28, 10.95], [0.03, 2.73, 11.82], [2.36, 7.86, 11.83], [-2.07, 4.85, 12.28], [-0.57, 5.76, 12.3], [2.37, 9.59, 12.34], [0.04, 1.02, 12.36], [-0.58, 4.02, 12.81], [-2.08, 6.57, 12.82], [-2.11, 3.83, 13.72], [0.43, 5.25, 13.72], [-0.54, 6.77, 13.72], [-1.78, 1.49, 13.72], [-2.96, 5.34, 13.72], [5.18, 8.22, 13.72], [-2.85, 2.44, 13.72], [-2.08, 6.57, 14.62], [-0.58, 4.02, 14.63], [0.04, 1.02, 15.08], [2.37, 9.59, 15.09], [-0.57, 5.76, 15.14], [-2.07, 4.85, 15.15], [2.36, 7.86, 15.6], [0.03, 2.73, 15.61], [0.83, 7.66, 16.51], [3.36, 9.08, 16.51], [-3.47, 2.94, 16.51], [-3.89, 5.32, 16.51], [-0.86, 1.51, 16.51], [-2.8, 4.39, 16.51], [0.09, 6.27, 16.51], [0.03, 2.73, 17.41], [2.36, 7.86, 17.42], [-2.07, 4.85, 17.87], [-0.57, 5.76, 17.89], [2.37, 9.59, 17.94], [0.04, 1.02, 17.95], [-0.58, 4.02, 18.4], [-2.08, 6.57, 18.41], [-2.09, 3.8, 19.28], [0.46, 5.25, 19.27], [-0.52, 6.77, 19.29], [4.09, 9.09, 19.28], [-2.95, 5.3, 19.31], [5.18, 8.17, 19.26], [-2.83, 2.4, 19.36], [-2.07, 6.5, 20.19], [-0.53, 4.0, 20.16], [0.02, 0.91, 20.61], [2.33, 9.64, 20.78], [-0.51, 5.74, 20.67], [-1.98, 4.78, 20.67], [2.32, 7.89, 21.38], [0.03, 2.65, 21.02], [0.79, 7.84, 22.27], [3.38, 9.14, 22.23], [-3.51, 3.09, 22.2], [-3.95, 5.03, 22.44], [-0.89, 1.48, 21.92], [-2.65, 4.42, 21.99], [-0.07, 6.48, 22.08], [0.14, 2.41, 22.68], [-2.37, 5.56, 23.19], [-1.6, 6.68, 22.1], [-0.5, 3.49, 23.65], [2.89, 9.21, 34.33], [2.47, 7.15, 32.87], [2.89, 9.21, 31.42], [2.47, 7.15, 29.96], [2.89, 9.21, 28.51], [2.47, 7.15, 27.05], [2.89, 9.21, 25.6], [2.47, 7.15, 24.14], [-4.67, 3.91, 34.33], [0.79, 9.51, 32.87], [-4.67, 3.91, 31.42], [0.79, 9.51, 29.96], [-4.67, 3.91, 28.51], [0.79, 9.51, 27.05], [-4.67, 3.91, 25.6], [0.79, 9.51, 24.14], [-2.15, 5.67, 34.33], [-2.57, 3.61, 32.87], [-2.15, 5.67, 31.42], [-2.57, 3.61, 29.96], [-2.15, 5.67, 28.51], [-2.57, 3.61, 27.05], [-2.15, 5.67, 25.6], [-2.57, 3.61, 24.14], [0.37, 7.44, 34.33], [-0.05, 5.38, 32.87], [0.37, 7.44, 31.42], [-0.05, 5.38, 29.96], [0.37, 7.44, 28.51], [-0.05, 5.38, 27.05], [0.37, 7.44, 25.6], [-0.05, 5.38, 24.14], [-6.35, 6.26, 34.33], [-0.9, 11.87, 32.87], [-6.35, 6.26, 31.42], [-0.9, 11.87, 29.96], [-6.35, 6.26, 28.51], [-0.9, 11.87, 27.05], [-6.35, 6.26, 25.6], [-0.9, 11.87, 24.14], [-3.83, 8.03, 34.33], [-4.25, 5.97, 32.87], [-3.83, 8.03, 31.42], [-4.25, 5.97, 29.96], [-3.83, 8.03, 28.51], [-4.25, 5.97, 27.05], [-3.83, 8.03, 25.6], [-4.25, 5.97, 24.14], [-1.31, 9.8, 34.33], [-1.73, 7.74, 32.87], [-1.31, 9.8, 31.42], [-1.73, 7.74, 29.96], [-1.31, 9.8, 28.51], [-1.73, 7.74, 27.05], [-1.31, 9.8, 25.6], [-1.73, 7.74, 24.14], [-8.03, 8.62, 34.33], [-2.58, 14.23, 32.87], [-8.03, 8.62, 31.42], [-2.58, 14.23, 29.96], [-8.03, 8.62, 28.51], [-2.58, 14.23, 27.05], [-8.03, 8.62, 25.6], [-2.58, 14.23, 24.14], [-5.52, 10.39, 34.33], [-5.93, 8.33, 32.87], [-5.52, 10.39, 31.42], [-5.93, 8.33, 29.96], [-5.52, 10.39, 28.51], [-5.93, 8.33, 27.05], [-5.52, 10.39, 25.6], [-5.93, 8.33, 24.14], [-3.0, 12.16, 34.33], [-3.42, 10.1, 32.87], [-3.0, 12.16, 31.42], [-3.42, 10.1, 29.96], [-3.0, 12.16, 28.51], [-3.42, 10.1, 27.05], [-3.0, 12.16, 25.6], [-3.42, 10.1, 24.14], [-0.47, 3.32, 34.33], [-0.88, 1.25, 32.87], [-0.47, 3.32, 31.42], [-0.88, 1.25, 29.96], [-0.47, 3.32, 28.51], [-0.88, 1.25, 27.05], [-0.47, 3.32, 25.6], [-0.88, 1.25, 24.14], [2.05, 5.08, 34.33], [1.64, 3.02, 32.87], [2.05, 5.08, 31.42], [1.64, 3.02, 29.96], [2.05, 5.08, 28.51], [1.64, 3.02, 27.05], [2.05, 5.08, 25.6], [1.64, 3.02, 24.14], [4.57, 6.85, 34.33], [-5.1, 12.46, 32.87], [4.57, 6.85, 31.42], [-5.1, 12.46, 29.96], [4.57, 6.85, 28.51], [-5.1, 12.46, 27.05], [4.57, 6.85, 25.6], [-5.1, 12.46, 24.14]], "relaxed_positions_A": [[-2.28, 7.82, 6.63], [-2.57, 9.33, 6.88], [1.3, 8.18, 7.26], [-7.14, 6.34, 7.38], [-1.31, 11.56, 8.18], [-4.65, 5.21, 8.29], [-5.61, 6.66, 8.17], [-1.16, 8.88, 7.73], [-2.16, 12.96, 8.18], [0.1, 8.13, 8.12], [-1.98, 10.16, 8.03], [-7.12, 6.54, 9.13], [0.22, 11.69, 9.06], [0.84, 8.68, 9.48], [-2.65, 9.62, 9.47], [-5.65, 5.74, 9.64], [-1.25, 12.52, 9.64], [-2.68, 7.87, 10.01], [0.85, 10.4, 10.0], [-4.22, 7.68, 10.92], [-1.67, 9.09, 10.9], [-2.64, 10.59, 10.92], [-3.05, 12.98, 10.96], [-0.03, 9.16, 10.9], [-1.98, 12.03, 10.96], [-4.93, 6.28, 10.95], [0.86, 10.4, 11.82], [-2.68, 7.86, 11.83], [-1.24, 12.52, 12.28], [-5.61, 5.76, 12.3], [-2.67, 9.59, 12.34], [0.87, 8.68, 12.36], [0.26, 11.69, 12.81], [-7.12, 6.57, 12.82], [-1.28, 11.5, 13.72], [-4.61, 5.25, 13.72], [-5.58, 6.77, 13.72], [-0.95, 9.15, 13.72], [-2.13, 13.01, 13.72], [0.14, 8.22, 13.72], [-2.02, 10.1, 13.72], [-7.12, 6.57, 14.62], [0.26, 11.69, 14.63], [0.87, 8.68, 15.08], [-2.67, 9.59, 15.09], [-5.61, 5.76, 15.14], [-1.24, 12.52, 15.15], [-2.68, 7.86, 15.6], [0.86, 10.4, 15.61], [-4.21, 7.66, 16.51], [-1.68, 9.08, 16.51], [-2.64, 10.6, 16.51], [-3.06, 12.99, 16.51], [-0.03, 9.17, 16.51], [-1.97, 12.06, 16.51], [-4.95, 6.27, 16.51], [0.86, 10.4, 17.41], [-2.68, 7.86, 17.42], [-1.24, 12.52, 17.87], [-5.61, 5.76, 17.89], [-2.67, 9.59, 17.94], [0.87, 8.68, 17.95], [0.26, 11.69, 18.4], [-7.12, 6.57, 18.41], [-1.28, 11.46, 19.31], [-4.6, 5.26, 19.3], [-5.59, 6.77, 19.32], [-0.94, 9.12, 19.34], [-2.14, 12.98, 19.34], [0.17, 8.23, 19.33], [-2.03, 10.05, 19.35], [-7.16, 6.54, 20.24], [0.29, 11.7, 20.13], [0.86, 8.69, 20.74], [-2.73, 9.49, 20.71], [-5.58, 5.72, 20.73], [-1.19, 12.48, 20.72], [-2.83, 7.77, 21.21], [0.87, 10.47, 21.11], [-4.37, 7.61, 22.11], [-1.82, 8.94, 22.18], [-2.59, 10.51, 22.08], [-2.68, 12.0, 23.42], [-0.15, 9.14, 22.12], [-1.43, 11.62, 22.16], [-5.03, 6.19, 22.16], [-0.07, 10.7, 22.57], [-1.58, 13.07, 22.64], [-6.18, 6.24, 23.34], [1.26, 11.43, 23.52], [-7.32, 7.82, 6.63], [-7.61, 9.33, 6.88], [-3.74, 8.18, 7.26], [2.95, 6.34, 7.38], [2.9, 3.9, 8.18], [-3.82, 12.88, 8.29], [4.48, 6.66, 8.17], [-6.21, 8.88, 7.73], [2.05, 5.29, 8.18], [-4.94, 8.13, 8.12], [-7.02, 10.16, 8.03], [2.96, 6.54, 9.13], [-4.82, 11.69, 9.06], [-4.2, 8.68, 9.48], [-7.69, 9.62, 9.47], [-4.82, 13.41, 9.64], [2.96, 4.85, 9.64], [-7.72, 7.87, 10.01], [-4.2, 10.4, 10.0], [-0.01, 0.01, 10.92], [-6.71, 9.09, 10.9], [1.57, 2.93, 10.92], [1.16, 5.31, 10.96], [-5.07, 9.16, 10.9], [2.23, 4.37, 10.96], [-4.1, 13.95, 10.95], [-4.18, 10.4, 11.82], [-7.72, 7.86, 11.83], [2.97, 4.85, 12.28], [-4.78, 13.42, 12.3], [-7.72, 9.59, 12.34], [-4.17, 8.68, 12.36], [-4.79, 11.69, 12.81], [2.97, 6.57, 12.82], [-6.32, 11.5, 13.72], [-3.78, 12.92, 13.72], [4.5, 6.77, 13.72], [-5.99, 9.15, 13.72], [2.08, 5.34, 13.72], [-4.9, 8.22, 13.72], [-7.06, 10.1, 13.72], [2.97, 6.57, 14.62], [-4.79, 11.69, 14.63], [-4.17, 8.68, 15.08], [-7.72, 9.59, 15.09], [-4.78, 13.42, 15.14], [2.97, 4.85, 15.15], [-7.72, 7.86, 15.6], [-4.18, 10.4, 15.61], [-3.38, 15.33, 16.51], [-6.72, 9.08, 16.51], [1.57, 2.94, 16.51], [1.15, 5.32, 16.51], [-5.07, 9.17, 16.51], [2.24, 4.39, 16.51], [-4.12, 13.93, 16.51], [-4.18, 10.4, 17.41], [-7.72, 7.86, 17.42], [2.97, 4.85, 17.87], [-4.78, 13.42, 17.89], [-7.72, 9.59, 17.94], [-4.17, 8.68, 17.95], [-4.79, 11.69, 18.4], [2.97, 6.57, 18.41], [2.93, 3.83, 19.3], [-3.78, 12.91, 19.34], [4.49, 6.76, 19.31], [-5.99, 9.14, 19.29], [2.08, 5.36, 19.31], [-4.92, 8.21, 19.29], [-7.05, 10.08, 19.3], [2.97, 6.6, 20.25], [-4.8, 11.69, 20.21], [-4.27, 8.68, 20.69], [-7.75, 9.52, 20.63], [-4.76, 13.41, 20.76], [2.98, 4.85, 20.73], [-7.86, 7.76, 21.27], [-4.19, 10.45, 21.23], [5.66, 7.75, 22.09], [-6.84, 9.04, 22.05], [1.53, 2.95, 21.93], [1.26, 5.56, 22.37], [-5.28, 9.01, 22.05], [2.15, 4.4, 21.97], [4.92, 6.3, 22.17], [-3.93, 11.11, 22.86], [2.3, 5.02, 23.53], [4.77, 7.03, 23.45], [-5.07, 10.11, 23.29], [2.77, 7.82, 6.63], [2.48, 9.33, 6.88], [-8.78, 8.18, 7.26], [-2.09, 6.34, 7.38], [-2.14, 3.9, 8.18], [0.39, 5.21, 8.29], [-0.57, 6.66, 8.17], [3.88, 8.88, 7.73], [-2.99, 5.29, 8.18], [5.15, 8.13, 8.12], [-2.81, 2.49, 8.03], [-2.08, 6.54, 9.13], [-0.61, 4.03, 9.06], [0.01, 1.01, 9.48], [2.39, 9.62, 9.47], [-0.61, 5.74, 9.64], [-2.08, 4.85, 9.64], [2.36, 7.87, 10.01], [0.02, 2.73, 10.0], [0.82, 7.68, 10.92], [3.37, 9.09, 10.9], [-3.47, 2.93, 10.92], [-3.88, 5.31, 10.96], [-0.86, 1.49, 10.9], [-2.81, 4.37, 10.96], [0.11, 6.28, 10.95], [0.03, 2.73, 11.82], [2.36, 7.86, 11.83], [-2.07, 4.85, 12.28], [-0.57, 5.76, 12.3], [2.37, 9.59, 12.34], [0.04, 1.02, 12.36], [-0.58, 4.02, 12.81], [-2.08, 6.57, 12.82], [-2.11, 3.83, 13.72], [0.43, 5.25, 13.72], [-0.54, 6.77, 13.72], [-1.78, 1.49, 13.72], [-2.96, 5.34, 13.72], [5.18, 8.22, 13.72], [-2.85, 2.44, 13.72], [-2.08, 6.57, 14.62], [-0.58, 4.02, 14.63], [0.04, 1.02, 15.08], [2.37, 9.59, 15.09], [-0.57, 5.76, 15.14], [-2.07, 4.85, 15.15], [2.36, 7.86, 15.6], [0.03, 2.73, 15.61], [0.83, 7.66, 16.51], [3.36, 9.08, 16.51], [-3.47, 2.94, 16.51], [-3.89, 5.32, 16.51], [-0.86, 1.51, 16.51], [-2.8, 4.39, 16.51], [0.09, 6.27, 16.51], [0.03, 2.73, 17.41], [2.36, 7.86, 17.42], [-2.07, 4.85, 17.87], [-0.57, 5.76, 17.89], [2.37, 9.59, 17.94], [0.04, 1.02, 17.95], [-0.58, 4.02, 18.4], [-2.08, 6.57, 18.41], [-2.1, 3.83, 19.3], [0.44, 5.28, 19.32], [-0.54, 6.79, 19.32], [4.05, 9.13, 19.3], [-2.95, 5.33, 19.29], [5.14, 8.2, 19.25], [-2.86, 2.43, 19.37], [-2.11, 6.56, 20.19], [-0.55, 4.06, 20.16], [-0.03, 0.98, 20.59], [2.34, 9.67, 20.8], [-0.56, 5.81, 20.76], [-2.0, 4.87, 20.69], [2.34, 7.91, 21.36], [0.02, 2.73, 21.01], [0.81, 7.74, 22.27], [3.4, 9.18, 22.21], [-3.47, 3.16, 22.19], [-3.96, 5.06, 22.44], [-0.92, 1.6, 21.9], [-2.6, 4.56, 22.05], [0.0, 6.34, 22.18], [0.02, 2.7, 22.66], [-2.41, 5.72, 23.29], [-2.93, 7.58, 23.1], [-0.39, 3.36, 24.0], [3.08, 9.15, 34.42], [2.67, 7.08, 32.96], [3.08, 9.15, 31.51], [2.67, 7.08, 30.05], [3.08, 9.14, 28.59], [2.69, 7.07, 27.07], [3.07, 9.16, 25.64], [2.57, 7.25, 23.8], [-4.47, 3.84, 34.42], [0.98, 9.44, 32.96], [-4.47, 3.84, 31.51], [0.98, 9.44, 30.05], [-4.48, 3.84, 28.59], [1.0, 9.43, 27.13], [-4.49, 3.82, 25.73], [0.88, 9.39, 24.13], [-1.95, 5.61, 34.42], [-2.37, 3.54, 32.96], [-1.95, 5.61, 31.51], [-2.37, 3.54, 30.05], [-1.96, 5.6, 28.57], [-2.39, 3.54, 27.12], [-1.97, 5.59, 25.62], [-2.48, 3.64, 24.04], [0.56, 7.38, 34.42], [0.15, 5.31, 32.96], [0.56, 7.38, 31.51], [0.15, 5.31, 30.05], [0.58, 7.37, 28.59], [0.16, 5.31, 27.14], [0.63, 7.34, 25.68], [0.24, 5.31, 24.21], [-6.16, 6.2, 34.42], [-0.7, 11.8, 32.96], [-6.16, 6.2, 31.51], [-0.7, 11.8, 30.05], [-6.16, 6.2, 28.57], [-0.7, 11.81, 27.11], [-6.21, 6.25, 25.66], [-0.71, 11.84, 24.22], [-3.64, 7.97, 34.42], [-4.05, 5.9, 32.96], [-3.64, 7.97, 31.51], [-4.05, 5.9, 30.05], [-3.64, 7.96, 28.55], [-4.07, 5.9, 27.09], [-3.55, 7.9, 25.56], [-4.33, 5.81, 24.21], [-1.12, 9.74, 34.42], [-1.54, 7.67, 32.96], [-1.12, 9.74, 31.51], [-1.54, 7.67, 30.05], [-1.11, 9.73, 28.58], [-1.51, 7.65, 27.09], [-1.03, 9.68, 25.69], [-1.02, 7.46, 23.76], [-7.84, 8.56, 34.42], [-2.38, 14.16, 32.96], [-7.84, 8.56, 31.51], [-2.38, 14.16, 30.05], [-7.84, 8.56, 28.57], [-2.4, 14.17, 27.06], [-7.87, 8.59, 25.62], [-2.23, 14.69, 23.52], [-5.32, 10.33, 34.42], [-5.74, 8.26, 32.96], [-5.32, 10.33, 31.51], [-5.74, 8.26, 30.05], [-5.3, 10.33, 28.55], [-5.72, 8.27, 27.06], [-5.3, 10.3, 25.57], [-5.66, 8.27, 24.07], [-2.8, 12.1, 34.42], [-3.22, 10.03, 32.96], [-2.8, 12.1, 31.51], [-3.22, 10.03, 30.05], [-2.81, 12.09, 28.57], [-3.2, 10.01, 27.05], [-2.78, 12.09, 25.65], [-2.86, 9.73, 24.14], [-0.27, 3.25, 34.42], [-0.69, 1.19, 32.96], [-0.27, 3.25, 31.51], [-0.69, 1.19, 30.05], [-0.27, 3.25, 28.64], [-0.71, 1.18, 27.1], [-0.3, 3.26, 25.92], [-0.83, 1.32, 24.05], [2.25, 5.02, 34.42], [1.83, 2.95, 32.96], [2.25, 5.02, 31.51], [1.83, 2.95, 30.05], [2.26, 5.01, 28.58], [1.86, 2.96, 27.1], [2.28, 4.98, 25.69], [1.75, 2.86, 24.09], [4.77, 6.79, 34.42], [-4.9, 12.39, 32.96], [4.77, 6.79, 31.51], [-4.9, 12.39, 30.05], [4.77, 6.78, 28.56], [-4.88, 12.38, 27.04], [4.77, 6.81, 25.59], [-4.87, 12.71, 23.84]], "largest_force_eV_per_A": 0.458}, "notes_on_the_results": {"warnings": ["Alone, the slab of B₄C has states deep in its gap, as a face that isn't fully reconstructed does. Its bare levels, the dipole and the work may therefore be far from a real surface's, and so may the line-up where the crystals hardly bond.", "The joined cell has rearranged, moving an atom of B in B₄C by 3.0 Å, and another search could end elsewhere.", "The crystals have begun to react or mix, and the values include that. These atoms have lost at least half of their shortest bonds to their own crystal, and are bonded to the other: 1 B of B₄C (from C to Cr) and 2 B of B₄C (from B to Cr).", "Relaxation hadn't settled in the joined cell (0.46 eV/Å).", "The comparison with measurements ranked the pairs of endings by their works of separation less the learned potential's costs of cutting their faces, and wasn't repeated with this ranking."], "why_null": "Values of other_endings that aren't known to be sound are left out."}, "run_times": ["structure search with the learned potential PET-MAD and D3 (374 atoms): 1,684 s on 16 vCPUs (AMD EPYC).", "r²SCAN+rVV10 potentials and edges of a bulk crystal in our DFT code (15 atoms): 5 s on 16 vCPUs (AMD EPYC).", "HSE06 band edges of a bulk crystal in our DFT code (15 atoms): 6 s on 16 vCPUs (AMD EPYC).", "r²SCAN+rVV10 relaxation of a slab in our DFT code (374 atoms): 4,980 s on 60 vCPUs (AMD EPYC).", "r²SCAN+rVV10 relaxation of a slab in our DFT code (374 atoms): 7,844 s on 60 vCPUs (Intel Xeon).", "r²SCAN+rVV10 relaxation of a slab in our DFT code, 4 runs (374 atoms): 2,204 to 3,938 s each on 60 vCPUs (AMD EPYC, Intel Xeon).", "r²SCAN+rVV10 single point of a slab in our DFT code, 2 runs (374 atoms): 836 to 1,097 s each on 60 vCPUs (Intel Xeon).", "r²SCAN+rVV10 relaxation of a slab in our DFT code, 3 runs (104 to 270 atoms): 231 to 486 s each on 16 vCPUs (AMD EPYC, Intel Xeon).", "r²SCAN+rVV10 single point of a slab in our DFT code, 3 runs (104 to 270 atoms): 62 to 94 s each on 16 vCPUs (AMD EPYC, Intel Xeon).", "r²SCAN+rVV10 single points of two or three slabs that differ in their far faces, for the ranking, in our DFT code (90 atoms): 54 s on 16 vCPUs (Intel Xeon).", "HSE06 band edges of B₄C, at listed points and over the zone, in our DFT code (15 atoms): 14 s on 16 vCPUs (AMD EPYC)."]}